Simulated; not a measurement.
{"material": "amorphous Ta₇₅Ti₂₅ oxide", "family": "optical oxide films and glasses", "design": {"base": "Ta", "second": "Ti", "second_percent": 25, "third": null, "third_percent": 0, "fourth": null, "fourth_percent": 0}, "nominal_atomic_percent": {"O": 70.37, "Ta": 22.22, "Ti": 7.41}, "method": "One cell of this glass, which learned potentials quenched from the melt and DFT then relaxed. One cell's values scatter about the glass's. Springs kept the hot anions from pairing. So fast a quench leaves more disorder than a real glass has, and the composition may really crystallise or unmix. VASP then calculated the cells in r²SCAN+rVV10 at one k-point, without spin. A cell counts as relaxed if no force is over 0.15 eV/Å. A learned potential proposes how the ions follow a strain or a field, and directions in which it slides are pinned. That can leave one cell's modulus a fifth too high. The moduli are Voigt's averages, an upper bound. Neighbours are counted within 1.32 times the cation's usual distance to its three nearest anions, and their means are over the cations. The mean bond length averages each kind of bond's median. The formation energy is from the elements' crystals and molecules, whose runs had their own cutoff and k-meshes, with no correction. The electrons' responses are plain r²SCAN's. The spectrum is of independent electrons on a finer mesh, with the empty bands raised by HSE06's shift. Tauc's line is fitted where α is 30,000 to 200,000 per cm, and no gap is given where it ends well below the cells' lowest transitions. The index is at 633 nm, from ε∞ in a finite field, with that spectrum's dispersion.", "check_against_measurements": {"summary": "Against measurements on dense films and bulk glasses of oxides and oxynitrides, this method's mean error, and its root-mean-square error in a change, were: density 1% low and 5% (45 cases); Young's modulus 18% low and 21% (29 cases); index 1% high and 3% (34 cases); dielectric constant κ 3% low and 37% (76 cases); Tauc gap 13% low and 23% (31 cases, and 1 with no value). Over amorphous materials of all sorts, they were 1% high and 2% for 50 bond lengths, and 1% high and 13% for 53 coordination numbers. No formation energy or thermal conductivity was compared.", "properties": {"density": {"bar": "met", "least_change_taken_as_resolved": "12%"}, "Young's modulus": {"bar": "missed, with an error in a change of 21% (23% among films), against a bar of 11% and 64% for predicting no change", "least_change_taken_as_resolved": "26%"}, "refractive index": {"bar": "missed, with an error in a change of 4.1% among films, against a bar of 3.5% and 19% for predicting no change", "least_change_taken_as_resolved": "7%"}, "dielectric constant κ": {"bar": "missed, with an error in a change of 37% (45% among films), against a bar of 15% and 90% for predicting no change", "least_change_taken_as_resolved": "57%"}, "Tauc gap": {"bar": "missed, with an error in a change of 23%, against a bar of 9% and 39% for predicting no change", "least_change_taken_as_resolved": "26%"}, "mean bond length": {"bar": "missed, with an error in a change of 2.7% among films, against a bar of 2% and 22% for predicting no change", "least_change_taken_as_resolved": "4%"}, "mean coordination number": {"bar": "missed, with an error in a change of 13% (15% among films), against a bar of 10% and 69% for predicting no change", "least_change_taken_as_resolved": "17%"}}}, "atoms_in_the_cell": {"O": 69, "Ta": 22, "Ti": 7}, "density_g_per_cm3": 6.984, "youngs_modulus_gpa": 98.321, "mean_coordination": 5.69, "mean_bond_length_angstrom": 1.944, "formation_energy_ev_per_atom": -3.097, "static_dielectric_constant": 23.872, "refractive_index": 2.206, "tauc_gap_ev": 4.308, "bulk_modulus_gpa": 89.089, "shear_modulus_gpa": 37.354, "electronic_dielectric_constant": 4.641, "hse06_gap_between_levels_at_gamma_ev": 4.181, "failures": [], "structure_from_the_learned_potential": {"cubic_cell_side_angstrom": 10.913, "positions_angstrom": {"O": [[6.358, 5.088, 7.941], [2.204, 0.854, 4.884], [6.212, 4.11, 2.67], [2.791, 9.591, 10.54], [6.27, 9.635, 2.43], [1.517, 4.165, 5.194], [4.592, 2.373, 1.346], [3.47, 9.276, 3.402], [1.317, 3.268, 8.664], [4.706, 10.826, 5.49], [6.97, 5.385, 4.872], [10.867, 2.283, 6.671], [2.747, 0.415, 1.757], [2.98, 8.792, 5.949], [9.096, 0.326, 6.982], [10.222, 3.469, 4.276], [2.565, 4.474, 1.986], [7.006, 3.014, 0.012], [5.617, 8.606, 4.686], [9.891, 0.202, 1.971], [8.641, 9.047, 0.91], [5.761, 2.514, 5.86], [8.139, 3.291, 6.446], [2.684, 6.502, 7.387], [10.351, 0.92, 4.466], [8.168, 7.847, 8.637], [1.542, 9.125, 8.277], [3.26, 2.254, 6.776], [6.329, 8.258, 10.721], [7.012, 0.833, 1.012], [9.172, 8.767, 6.509], [2.247, 0.686, 8.852], [9.639, 2.984, 9.202], [6.416, 6.995, 2.552], [5.549, 1.226, 3.545], [2.298, 2.592, 0.015], [4.802, 1.83, 9.29], [9.857, 2.926, 0.905], [7.638, 10.546, 9.74], [7.795, 10.652, 4.658], [1.101, 9.398, 3.032], [1.025, 5.726, 3.377], [4.532, 4.817, 6.182], [5.357, 10.549, 10.6], [3.501, 2.987, 3.875], [4.33, 6.945, 9.526], [7.409, 1.774, 8.493], [3.764, 4.231, 8.853], [0.08, 7.003, 8.258], [5.294, 7.298, 7.001], [0.53, 4.812, 0.046], [0.598, 9.575, 5.657], [0.546, 6.889, 5.564], [4.336, 9.423, 8.381], [3.854, 6.368, 3.631], [8.281, 5.113, 1.305], [6.722, 9.778, 7.195], [0.66, 9.556, 0.596], [2.126, 7.344, 1.085], [8.142, 2.335, 2.938], [4.241, 8.465, 1.296], [0.249, 1.06, 10.343], [9.211, 5.949, 3.716], [1.001, 2.282, 2.83], [8.877, 5.319, 9.555], [10.17, 9.878, 9.037], [10.481, 7.179, 1.592], [9.54, 8.946, 3.708], [9.473, 5.484, 6.491]], "Ta": [[9.576, 10.054, 5.228], [8.454, 9.677, 8.215], [7.419, 5.548, 2.979], [1.489, 7.825, 6.933], [4.217, 1.75, 5.194], [3.072, 2.387, 8.659], [6.342, 2.272, 2.145], [9.959, 1.882, 2.636], [4.394, 5.76, 7.991], [10.542, 5.358, 4.849], [9.29, 6.416, 8.146], [6.361, 4.312, 6.248], [10.181, 9.062, 1.913], [1.043, 10.32, 9.68], [0.823, 2.351, 5.032], [9.046, 2.183, 7.546], [0.449, 2.941, 10.271], [5.063, 9.068, 6.687], [4.551, 8.724, 10.171], [1.035, 5.978, 1.452], [2.514, 9.457, 1.61], [6.421, 1.243, 10.018]], "Ti": [[8.552, 4.009, 10.863], [2.106, 9.889, 4.65], [6.946, 9.701, 0.674], [2.794, 4.846, 3.733], [4.809, 7.857, 3.106], [6.169, 10.339, 4.078], [2.825, 2.313, 1.736]]}}, "structure_relaxed_by_dft": {"cubic_cell_side_angstrom": 10.882, "positions_angstrom": {"O": [[6.354, 5.049, 7.931], [2.232, 0.806, 4.832], [6.174, 4.13, 2.633], [2.806, 9.621, 10.529], [6.241, 9.643, 2.428], [1.499, 4.166, 5.178], [4.586, 2.348, 1.327], [3.498, 9.284, 3.403], [1.29, 3.263, 8.641], [4.704, 10.789, 5.5], [6.944, 5.388, 4.842], [10.848, 2.264, 6.659], [2.732, 0.429, 1.777], [2.991, 8.733, 5.934], [9.082, 0.306, 6.966], [10.205, 3.409, 4.273], [2.572, 4.5, 1.962], [6.973, 3.017, 0.009], [5.632, 8.584, 4.68], [9.888, 0.2, 2.014], [8.633, 9.035, 0.886], [5.712, 2.49, 5.918], [8.123, 3.26, 6.377], [2.677, 6.459, 7.36], [10.373, 0.878, 4.483], [8.09, 7.84, 8.658], [1.568, 9.06, 8.299], [3.149, 2.285, 6.674], [6.316, 8.249, 10.681], [7.0, 0.842, 1.005], [9.146, 8.691, 6.522], [2.188, 0.694, 8.776], [9.611, 2.961, 9.183], [6.432, 7.028, 2.528], [5.535, 1.246, 3.551], [2.274, 2.593, 0.045], [4.762, 1.798, 9.182], [9.815, 2.907, 0.92], [7.616, 10.538, 9.729], [7.794, 10.641, 4.664], [1.112, 9.326, 3.054], [1.026, 5.721, 3.357], [4.519, 4.809, 6.145], [5.334, 10.531, 10.565], [3.472, 2.967, 3.833], [4.316, 6.916, 9.504], [7.38, 1.772, 8.447], [3.74, 4.206, 8.824], [0.051, 6.976, 8.221], [5.303, 7.26, 6.987], [0.47, 4.799, 0.053], [0.609, 9.521, 5.698], [0.546, 6.86, 5.542], [4.308, 9.389, 8.35], [3.847, 6.378, 3.609], [8.251, 5.112, 1.268], [6.703, 9.761, 7.179], [0.672, 9.52, 0.62], [2.124, 7.358, 1.047], [8.104, 2.335, 2.977], [4.245, 8.432, 1.3], [0.228, 1.041, 10.36], [9.205, 5.885, 3.673], [1.015, 2.297, 2.841], [8.823, 5.3, 9.467], [10.14, 9.847, 9.02], [10.456, 7.16, 1.608], [9.504, 8.906, 3.727], [9.421, 5.469, 6.436]], "Ta": [[9.572, 10.017, 5.251], [8.407, 9.65, 8.205], [7.407, 5.555, 2.962], [1.47, 7.793, 6.931], [4.215, 1.732, 5.148], [3.036, 2.385, 8.57], [6.33, 2.291, 2.125], [9.928, 1.904, 2.652], [4.383, 5.741, 7.972], [10.532, 5.315, 4.837], [9.215, 6.433, 8.075], [6.351, 4.296, 6.227], [10.147, 9.044, 1.934], [1.028, 10.291, 9.672], [0.872, 2.318, 5.031], [9.029, 2.177, 7.513], [0.45, 2.925, 10.268], [5.042, 9.032, 6.662], [4.535, 8.704, 10.137], [1.047, 5.974, 1.428], [2.521, 9.423, 1.611], [6.381, 1.257, 9.972]], "Ti": [[8.526, 4.015, 10.801], [2.109, 9.822, 4.638], [6.939, 9.692, 0.67], [2.79, 4.857, 3.713], [4.828, 7.853, 3.093], [6.175, 10.327, 4.082], [2.819, 2.297, 1.763]]}}, "run_times": ["melt and quench on the learned potential PET-MAD-S 1.6 (with VASP's single points, to correct its pressure), 6 runs (98 to 101 atoms): 7,292 to 8,422 s each on 4 vCPUs (AMD EPYC, Intel Xeon).", "r²SCAN+rVV10 relaxation in VASP, 6 runs (98 to 101 atoms): 774 to 6,377 s each on 16 vCPUs (AMD EPYC).", "r²SCAN response to a field in VASP, 4 runs (98 to 101 atoms): 1,862 to 3,033 s each on 16 vCPUs (AMD EPYC).", "r²SCAN+rVV10 force constants in VASP, 4 runs (98 to 101 atoms): 597 to 1,219 s each on 16 vCPUs (AMD EPYC, Intel Xeon).", "r²SCAN+rVV10 elastic constants in VASP, 6 runs (98 to 101 atoms): 972 to 1,801 s each on 16 vCPUs (AMD EPYC, Intel Xeon).", "HSE06 levels in VASP, 4 runs (98 to 101 atoms): 188 to 544 s each on 16 vCPUs (AMD EPYC, Intel Xeon).", "r²SCAN optical spectrum in VASP, 4 runs (98 to 101 atoms): 633 to 989 s each on 16 vCPUs (AMD EPYC, Intel Xeon)."]}